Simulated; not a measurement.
{"material": "amorphous SiO₂/largely crystalline HfO₂ with an oxide layer of 50% Hg and 50% Sc", "family": "dipole layers between amorphous silica and largely crystalline hafnia", "design": {"dopant": "Sc", "codopant": "Hg", "share": 50}, "added_cations_1e14_per_cm2": {"Hg": 3.63, "Sc": 3.63}, "method": "Learned potentials made this structure. NEP89 quenched the two films, and PET-MAD relaxed them, and then, with every mass set to 25 u, melted the middle of the stack at 5000 K, held it at 3200 K for 4.5 ps, cooled it to 1400 K in 9 ps and then to 100 K, and relaxed it. r²SCAN at 500 eV (PAW, Γ point, dipole correction) then relaxed it for up to 12 steps, towards 0.12 eV/Å. Atoms tagged 0 stayed where the potentials put them, and those tagged 2 moved as one body. The undoped stacks' and crystalline oxides' values were calculated beforehand in the DFT code, with the same PAW files. A threshold shift is the vacuum step of a blank, which is the same stack with a layer of HfO₂, less this stack's.", "check_against_measurements": "This method missed its check: for six elements, differences between mean shifts were 0.32 V off, where 0.25 was allowed and predicting no change gives 0.44. That supports a large change's direction, and not its size. The other quantities are unchecked. No measured shift was compared for Hg. Measured with Sc alone, in other stacks: −0.05 V for a whole film of its oxide, with fixed charge taken out (Adachi et al., ECS Transactions 11(4), 157, 2007).", "limits": "There is no silicon channel, gate metal or fixed charge, and the layer was put at the interface by hand. The potentials have no explicit long-range electrostatics. PET-MAD's energies favour large dipoles more than r²SCAN's do, so it probably exaggerates differences between layers. The slab's free faces can set its gap. The melt's height is fixed by an assumed volume for each oxide, which the added thickness mostly repeats.", "note": "This is one small glass. Its step scatters from glass to glass by 0.6 to 1.2 V, depending on the layer, so only the mean of many is a prediction. A state's shares are as the DFT code divides it among the atoms, and another division would give other shares.", "zero_of_the_shifts": "The blank only adds HfO₂ to HfO₂, which should shift nothing, yet its vacuum step lies 0.26 ± 0.05 V from that of the stack with no layer, for an unknown cause. So the zero of these shifts is unsure by about that much, and those from the blank were mostly more negative than the measured ones.", "r2SCAN": {"vacuum_step_hafnia_less_silica_eV": -0.678, "slab_gap_eV": 2.346, "highest_filled_state_shares": {"Si": 0.0, "O": 0.93, "Hf": 0.04, "Sc": 0.01, "Hg": 0.03}, "lowest_empty_state_shares": {"Si": 0.0, "O": 0.89, "Hf": 0.03, "Sc": 0.01, "Hg": 0.07}, "threshold_shift_V": -0.715, "largest_force_left_eV_per_angstrom": 2.817, "dopants": {"Hg": {"effective_coordination_number": 1.67, "oxygen_bond_angstrom": 2.061, "share_of_its_oxygens_on_Si": 0.0, "share_of_its_oxygens_on_Hf": 0.8}, "Sc": {"effective_coordination_number": 5.44, "oxygen_bond_angstrom": 2.101, "share_of_its_oxygens_on_Si": 0.0, "share_of_its_oxygens_on_Hf": 0.95}}, "Si_O_Si_bridges": 48, "oxygens_on_one_Si": 0, "O_O_bonds": 1}, "structure_from_the_learned_potentials": {"cell_angstrom": [10.5, 10.5, 29.0], "elements": "Si O O O O O O O O O Si Si O Si O O O O O Si O O Si Si Si O O Si O O O O O Si Si Si Si O O O Si O Si O O Si O Si O O O O O O O Si Si O O Si O Si Si O O Si O O O O O Si Hf Hf O Hf Hf O O O Hf O Hf O O O O O O O O O O O Hf Hf O O O O O O O O O O O Hf O O O Hf O Hf Hf O Hf O O Hf O Hf Hf O O Hf O O Hf O O Hf Hf O Hf O O O Hf O Hf O O Hf Sc O Sc O O Hg O Sc O O O Hg Hg Sc Hg O O O", "tags": "010010000000111110100001100110100011110101010110101010110010011000011110111212122212222222211122112221121221121212111212122211122111212111121221111111111111111111", "positions_angstrom": [[1.001, 0.464, 6.278], [0.784, 9.296, 10.016], [0.733, 9.462, 5.651], [10.414, 1.648, 5.936], [2.727, 8.969, 11.866], [9.079, 9.995, 8.615], [3.467, 5.588, 7.49], [7.79, 6.24, 5.29], [2.524, 7.428, 5.665], [0.857, 7.606, 7.603], [3.625, 1.691, 6.741], [9.263, 5.832, 5.872], [9.112, 1.883, 12.34], [4.183, 9.583, 11.613], [6.279, 1.961, 12.359], [7.546, 4.094, 12.171], [7.278, 6.648, 11.643], [1.061, 4.887, 7.839], [8.749, 4.177, 14.947], [0.24, 6.236, 8.232], [2.949, 3.075, 7.228], [9.174, 3.035, 7.969], [0.988, 7.881, 6.0], [8.124, 5.311, 11.311], [2.33, 3.739, 11.282], [4.939, 6.402, 5.342], [7.831, 2.153, 5.912], [0.047, 1.467, 11.66], [0.328, 6.402, 9.813], [4.55, 7.909, 7.422], [4.881, 1.853, 10.143], [6.599, 3.22, 7.969], [0.977, 0.293, 7.884], [2.572, 4.368, 8.102], [7.698, 2.535, 11.812], [0.046, 10.436, 9.134], [0.498, 6.202, 11.409], [7.42, 9.02, 10.47], [10.41, 6.859, 5.28], [5.348, 8.516, 12.056], [3.802, 6.824, 6.457], [7.767, 2.351, 10.188], [9.294, 2.764, 6.346], [8.064, 4.84, 9.723], [5.089, 1.95, 6.074], [6.415, 7.845, 11.012], [2.661, 3.96, 9.684], [7.906, 3.385, 8.946], [1.191, 2.634, 11.71], [3.947, 0.714, 7.975], [4.182, 0.536, 12.343], [9.305, 6.053, 7.497], [10.35, 1.23, 10.072], [6.349, 5.993, 7.452], [1.752, 5.206, 11.774], [4.761, 1.953, 11.764], [7.565, 9.588, 8.946], [6.233, 4.165, 5.515], [0.591, 7.688, 12.078], [6.339, 5.727, 5.845], [6.504, 0.295, 8.72], [4.973, 0.559, 9.183], [1.144, 9.145, 11.59], [2.498, 0.951, 5.83], [7.126, 8.416, 7.926], [6.422, 2.822, 6.382], [9.533, 4.225, 5.62], [9.628, 5.508, 11.861], [5.637, 7.194, 9.739], [3.719, 3.2, 11.994], [4.442, 9.786, 10.027], [5.906, 7.376, 8.157], [8.954, 2.564, 16.106], [8.774, 2.821, 19.55], [7.028, 9.416, 20.108], [8.809, 7.05, 23.291], [5.295, 8.125, 19.576], [1.806, 8.304, 21.707], [1.741, 9.474, 18.028], [1.809, 0.329, 21.902], [3.558, 9.716, 22.191], [5.308, 8.304, 21.709], [7.016, 5.493, 18.274], [0.061, 5.9, 23.715], [3.558, 3.093, 23.662], [8.808, 5.577, 21.905], [0.058, 8.34, 23.664], [5.307, 3.053, 21.706], [7.054, 3.092, 23.661], [7.058, 8.342, 23.666], [3.56, 0.653, 23.715], [8.774, 9.38, 18.124], [5.317, 9.41, 18.052], [3.576, 6.938, 20.002], [3.558, 4.465, 22.191], [0.058, 9.714, 22.193], [1.754, 9.863, 14.824], [8.709, 3.947, 17.732], [0.059, 3.091, 23.66], [7.057, 0.652, 23.72], [1.809, 3.054, 21.706], [3.563, 9.461, 20.03], [7.071, 1.675, 19.952], [3.559, 5.902, 23.718], [3.649, 4.197, 20.122], [8.807, 8.304, 21.709], [5.31, 0.328, 21.901], [1.842, 8.14, 19.541], [10.19, 0.524, 16.249], [5.307, 5.579, 21.902], [1.944, 4.168, 18.176], [7.058, 9.715, 22.195], [3.964, 3.956, 15.412], [1.81, 7.049, 23.289], [5.331, 2.728, 19.625], [6.894, 5.83, 16.217], [10.453, 0.172, 18.302], [8.807, 0.328, 21.906], [0.469, 2.762, 15.412], [5.309, 1.8, 23.289], [7.089, 6.94, 19.706], [8.808, 1.8, 23.291], [5.308, 7.05, 23.291], [7.057, 5.903, 23.715], [3.534, 1.7, 19.693], [3.551, 5.496, 18.59], [1.642, 1.464, 17.908], [0.059, 0.652, 23.716], [1.809, 1.801, 23.289], [10.489, 4.178, 19.988], [5.266, 3.987, 17.959], [1.748, 2.737, 19.549], [7.057, 4.465, 22.19], [0.051, 9.451, 20.065], [0.059, 4.465, 22.19], [10.483, 1.642, 19.786], [7.074, 4.226, 19.962], [8.841, 6.51, 17.888], [8.854, 8.01, 19.549], [1.811, 5.579, 21.899], [8.903, 5.937, 15.747], [3.554, 8.343, 23.661], [8.807, 3.054, 21.707], [5.115, 2.574, 16.309], [3.602, 0.235, 18.235], [5.446, 1.438, 18.027], [1.576, 1.226, 15.859], [0.333, 5.63, 16.234], [3.685, 1.132, 16.182], [10.491, 8.813, 14.922], [0.535, 0.013, 12.28], [7.052, 0.153, 18.509], [0.106, 6.978, 19.725], [5.218, 6.574, 18.114], [6.978, 2.167, 15.716], [2.013, 4.547, 15.598], [5.373, 7.13, 15.635], [0.281, 5.528, 18.318], [3.435, 8.716, 15.167], [2.03, 6.702, 18.053], [8.966, 7.56, 14.656], [8.688, 1.461, 17.999]]}, "structure_after_r2SCAN": {"cell_angstrom": [10.5, 10.5, 29.0], "elements": "Si O O O O O O O O O Si Si O Si O O O O O Si O O Si Si Si O O Si O O O O O Si Si Si Si O O O Si O Si O O Si O Si O O O O O O O Si Si O O Si O Si Si O O Si O O O O O Si Hf Hf O Hf Hf O O O Hf O Hf O O O O O O O O O O O Hf Hf O O O O O O O O O O O Hf O O O Hf O Hf Hf O Hf O O Hf O Hf Hf O O Hf O O Hf O O Hf Hf O Hf O O O Hf O Hf O O Hf Sc O Sc O O Hg O Sc O O O Hg Hg Sc Hg O O O", "tags": "010010000000111110100001100110100011110101010110101010110010011000011110111212122212222222211122112221121221121212111212122211122111212111121221111111111111111111", "positions_angstrom": [[1.001, 0.464, 6.278], [0.767, 9.274, 10.034], [0.733, 9.462, 5.651], [10.414, 1.648, 5.936], [2.754, 8.91, 11.784], [9.079, 9.995, 8.615], [3.467, 5.588, 7.49], [7.79, 6.24, 5.29], [2.524, 7.428, 5.665], [0.857, 7.606, 7.603], [3.625, 1.691, 6.741], [9.263, 5.832, 5.872], [9.148, 1.825, 12.299], [4.204, 9.551, 11.611], [6.303, 1.942, 12.356], [7.614, 4.065, 12.224], [7.317, 6.635, 11.656], [1.061, 4.887, 7.839], [9.355, 1.859, 15.295], [0.24, 6.236, 8.232], [2.949, 3.075, 7.228], [9.174, 3.035, 7.969], [0.988, 7.881, 6.0], [8.156, 5.286, 11.325], [2.363, 3.741, 11.275], [4.939, 6.402, 5.342], [7.831, 2.153, 5.912], [0.108, 1.446, 11.674], [0.334, 6.401, 9.814], [4.55, 7.909, 7.422], [4.883, 1.85, 10.142], [6.599, 3.22, 7.969], [0.977, 0.293, 7.884], [2.572, 4.368, 8.102], [7.739, 2.5, 11.814], [0.053, 10.419, 9.14], [0.524, 6.186, 11.402], [7.43, 9.009, 10.47], [10.41, 6.859, 5.28], [5.367, 8.482, 12.064], [3.802, 6.824, 6.457], [7.772, 2.349, 10.187], [9.294, 2.764, 6.346], [8.061, 4.827, 9.742], [5.089, 1.95, 6.074], [6.437, 7.825, 11.013], [2.689, 3.962, 9.682], [7.906, 3.385, 8.946], [1.221, 2.646, 11.695], [3.947, 0.714, 7.975], [4.189, 0.518, 12.318], [9.305, 6.053, 7.497], [10.405, 1.213, 10.083], [6.349, 5.993, 7.452], [1.794, 5.212, 11.77], [4.781, 1.938, 11.763], [7.565, 9.588, 8.946], [6.233, 4.165, 5.515], [0.584, 7.671, 12.087], [6.339, 5.727, 5.845], [6.504, 0.295, 8.72], [4.974, 0.552, 9.184], [1.172, 9.124, 11.598], [2.498, 0.951, 5.83], [7.126, 8.416, 7.926], [6.422, 2.822, 6.382], [9.533, 4.225, 5.62], [9.67, 5.461, 11.852], [5.666, 7.172, 9.74], [3.752, 3.206, 12.003], [4.484, 9.773, 10.032], [5.906, 7.376, 8.157], [9.281, 0.313, 16.491], [9.452, 0.475, 19.962], [7.817, 7.046, 20.472], [9.53, 4.734, 23.669], [6.065, 5.726, 20.004], [2.527, 5.989, 22.084], [2.482, 7.175, 18.31], [2.53, -1.986, 22.279], [4.279, 7.401, 22.568], [6.029, 5.989, 22.086], [7.706, 3.125, 18.646], [0.782, 3.585, 24.092], [4.279, 0.778, 24.04], [9.53, 3.262, 22.283], [0.779, 6.024, 24.041], [6.028, 0.738, 22.083], [7.775, 0.777, 24.039], [7.779, 6.027, 24.044], [4.281, -1.662, 24.093], [9.56, 7.088, 18.433], [6.128, 7.021, 18.486], [4.271, 4.614, 20.38], [4.28, 2.15, 22.568], [0.779, 7.399, 22.571], [2.507, 7.572, 14.948], [9.07, 1.598, 18.071], [0.78, 0.776, 24.037], [7.778, -1.663, 24.098], [2.53, 0.739, 22.083], [4.294, 7.102, 20.367], [7.8, -0.654, 20.292], [4.28, 3.587, 24.095], [4.371, 1.84, 20.476], [9.528, 5.989, 22.086], [6.031, -1.987, 22.279], [2.557, 5.832, 19.899], [10.995, -1.673, 16.34], [6.028, 3.264, 22.28], [2.671, 1.839, 18.517], [7.779, 7.4, 22.573], [4.06, 0.775, 15.565], [2.531, 4.734, 23.666], [6.031, 0.418, 20.016], [7.564, 3.52, 16.527], [11.225, -2.101, 18.75], [9.528, -1.987, 22.284], [0.818, -0.081, 15.878], [6.03, -0.516, 23.667], [7.862, 4.592, 20.03], [9.529, -0.515, 23.668], [6.029, 4.734, 23.669], [7.778, 3.588, 24.093], [4.25, -0.651, 20.066], [4.243, 3.185, 18.997], [2.36, -0.822, 18.227], [0.78, -1.663, 24.094], [2.53, -0.514, 23.666], [11.145, 1.87, 20.268], [5.813, 1.603, 18.173], [2.497, 0.414, 19.934], [7.778, 2.15, 22.568], [0.808, 7.181, 20.382], [0.78, 2.15, 22.567], [11.216, -0.655, 20.178], [7.7, 1.894, 20.302], [9.591, 4.156, 18.197], [9.573, 5.725, 19.953], [2.532, 3.264, 22.276], [9.564, 3.679, 16.181], [4.275, 6.028, 24.038], [9.528, 0.739, 22.084], [5.661, 0.0, 16.733], [4.438, -2.264, 18.761], [6.156, -0.947, 18.446], [2.66, -1.353, 16.265], [0.967, 3.032, 16.572], [4.547, -1.689, 16.57], [11.347, 6.462, 15.138], [0.655, 0.014, 12.316], [7.794, -2.218, 18.924], [0.815, 4.698, 20.101], [5.922, 4.209, 18.491], [7.451, -0.258, 15.968], [2.456, 1.875, 16.002], [6.098, 4.875, 16.027], [1.005, 3.222, 18.765], [4.226, 6.458, 15.457], [2.732, 4.388, 18.386], [9.777, 5.284, 15.108], [9.485, -0.858, 18.328]]}, "run_times": ["melt and quench of 2 cells with the learned potential PET-MAD, 64 runs (162 atoms): 2,800 to 8,957 s each on 4 vCPUs (AMD EPYC, Intel Xeon).", "r²SCAN relaxation, 122 runs (162 atoms): 133 to 1,452 s each on 16 vCPUs (AMD EPYC, Intel Xeon).", "HSE06 single point, 2 runs (162 atoms): 422 to 810 s each on 16 vCPUs (AMD EPYC, Intel Xeon)."]}